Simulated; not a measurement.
{"formula": "MnSc2TiO6", "space_group": "P2_1/c", "property": "band gap", "method": {"name": "HSE06, without phonons or spin–orbit coupling", "program": "dft", "known_error": "In our tests on 44 magnetic insulators of 3d metals, HSE06 missed the measured gap, mostly an edge of absorption, by 0.7 eV on average, and was usually too wide."}, "notes": ["Whether the gap is direct is judged in the zone of the magnetic cell, which is twice as large as the crystal's primitive cell and folds its bands.", "Excitations within a partly filled d shell can absorb light far below this gap.", "The remaining notes are on the crystal's structure and ground state.", "r²SCAN+U can choose the wrong magnetic order, or give one to a crystal that really has none."], "values": {"band_gap_eV": 3.0, "gap_type": "indirect, but nearly direct", "least_direct_gap_eV": 3.03, "sizes_of_the_largest_moments_within_atomic_spheres_μB": {"Mn": 4.08}}, "structure": {"cell": {"a": 5.129, "b": 5.426, "c": 9.223, "beta": 122.31}, "sites": [["Mn", "2a", 0, 0, 0], ["Sc", "4e", 0.2103, 0.0557, 0.7287], ["Ti", "2d", 0.5, 0, 0.5], ["O", "4e", 0.1364, 0.1745, 0.4507], ["O", "4e", 0.2236, 0.7068, 0.3977], ["O", "4e", 0.4213, 0.0921, 0.2724]], "relaxed_in": "r²SCAN+U (U = 1.7 eV on Mn and 1.4 eV on Ti)", "starting_structure": "a calculated one from the Open Quantum Materials Database"}, "ground_state": {"method": "r²SCAN+U", "program": "dft", "energy_above_hull_meV_per_atom": 74, "band_gap_eV": 2.01, "magnetic_order": "antiferromagnetic"}, "run_times": {"this_property": ["HSE06 single point with band energies (40 atoms, 16 k-points, bands at 1 k-point, spin-polarised): 75 s on 16 vCPUs (AMD EPYC)."]}}